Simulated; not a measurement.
{"formula": "C7H7KO6S", "space_group": "P-1", "property": "band gap", "method": {"name": "HSE06, without phonons or spin–orbit coupling, but for the values that name the coupling", "program": "dft"}, "notes": ["Coordinates of k are in the reciprocal axes of the conventional cell."], "caution": "The crystal's structure or ground state is in some doubt; see the notes after the results.", "structure": {"cell": {"a": 5.941, "b": 6.537, "c": 12.358, "alpha": 92.8, "beta": 96.39, "gamma": 106.06}, "sites": [["K", "2i", 0.1013, 0.3149, 0.1086], ["H", "2i", 0.1899, 0.8581, 0.2483], ["H", "2i", 0.3358, 0.3584, 0.4679], ["H", "2i", 0.3585, 0.8747, 0.4417], ["H", "2i", 0.4066, 0.8323, 0.7132], ["H", "2i", 0.4204, 0.7381, 0.8746], ["H", "2i", 0.5081, 0.3822, 0.6636], ["H", "2i", 0.4781, 0.0114, 0.1302], ["C", "2i", 0.0208, 0.7539, 0.4981], ["C", "2i", 0.0755, 0.8082, 0.3103], ["C", "2i", 0.1172, 0.7603, 0.6147], ["C", "2i", 0.1683, 0.2651, 0.7183], ["C", "2i", 0.1696, 0.8167, 0.4186], ["C", "2i", 0.2232, 0.3157, 0.5312], ["C", "2i", 0.3187, 0.3271, 0.6397], ["O", "2i", 0.0072, 0.2959, 0.3137], ["O", "2i", 0.1511, 0.0988, 0.9062], ["O", "2i", 0.253, 0.4832, 0.907], ["O", "2i", 0.3508, 0.8314, 0.6331], ["O", "2i", 0.4639, 0.7056, 0.1406], ["O", "2i", 0.5247, 0.85, 0.8386], ["S", "2i", 0.2867, 0.2851, 0.8578]], "relaxed_in": "r²SCAN+rVV10", "starting_structure": "a measured one from the Crystallography Open Database"}, "values": {"band_gap_eV": 4.36, "gap_type": "direct", "valence_top_at": "zone-boundary point k = (0.5, 0, 0)", "conduction_bottom_at": "zone-boundary point k = (0.5, 0, 0)", "least_direct_gap_eV": 4.36, "band_gap_with_spin_orbit_eV": 4.36}, "ground_state": {"method": "r²SCAN+rVV10", "program": "dft", "energy_above_hull_meV_per_atom": 145, "band_gap_eV": 3.58, "magnetic_order": "none"}, "notes_on_the_results": {"notes": ["Spin–orbit coupling doesn't change the gap in r²SCAN on this structure, and so is taken not to change HSE06's.", "The remaining notes are on the crystal's structure and ground state.", "Its volume ends 6% smaller than in the measured structure from which it began."], "on_the_method": {"known_error": "In our tests on crystals other than halides to which it gave 4 to 6 eV, HSE06 missed 14 measured band gaps by 0.4 eV on average, nearly always too narrow, and 28 edges of absorption by as much, either way."}}, "run_times": {"this_property": ["HSE06 single point with band energies (44 atoms, 12 k-points, bands at 6 k-points): 35 s on 16 vCPUs (AMD EPYC).", "r²SCAN single point, 2 runs (44 atoms): 7 s (24 k-points) and 21 s (100 k-points) on 16 vCPUs (AMD EPYC).", "r²SCAN single point with band energies, 2 runs (44 atoms, 24 k-points): 10 s (bands at 23 k-points) and 25 s (bands at 87 k-points) on 16 vCPUs (AMD EPYC).", "r²SCAN+SOC single point with band energies (44 atoms, 24 k-points, with a search for the band edges over many further k-points): 30 s on 16 vCPUs (AMD EPYC).", "Together these used 34 vCPU-minutes.", "Of these, the runs added for a study of the band edges with spin–orbit coupling (methods run: r²SCAN, r²SCAN+SOC) used 25 vCPU-minutes.", "A calculation may also rest on runs that weren't added for it."]}}